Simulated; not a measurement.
{"formula": "GeP2Se6", "space_group": "R3", "property": "piezoelectric response", "method": {"name": "r²SCAN+rVV10, from the Berry phases and stresses of strained cells, the Born charges and the vibrations at Γ, at 0 K, with the response to a field in r²SCAN", "program": "dft", "known_error": "In our tests of r²SCAN on three crystals like wurtzite, d₃₃ was 2 to 20% from the measured one, and a soft crystal's coefficients, or those whose electrons' and atoms' parts largely cancel, can be much further off."}, "notes": ["The coefficients are the independent ones of one domain, in Voigt's notation, with x along a and y in the plane of a and b. e is for a held strain, and d for a free crystal. Both change sign in the inverted crystal."], "caution": "Some of these results are doubtful; see the notes after them.", "structure": {"cell": {"a": 6.245, "c": 19.825}, "sites": [["Ge", "3a", 0, 0, 0], ["P", "3a", 0, 0, 0.2759], ["P", "3a", 0, 0, 0.3878], ["Se", "9b", 0.0048, 0.3181, 0.084], ["Se", "9b", 0.005, 0.6907, 0.9147]], "relaxed_in": "r²SCAN+rVV10", "starting_structure": "a calculated one from the Alexandria database"}, "values": {"largest_longitudinal_e_C_per_m2": 0.19, "largest_longitudinal_d_pC_per_N": 5.6, "largest_shear_d_pC_per_N": 11.7, "size_of_hydrostatic_d_pC_per_N": 0.9, "largest_longitudinal_g_mV_m_per_N": 42.6, "largest_thickness_coupling_k2_percent": 0.3, "largest_shear_thickness_coupling_k2_percent": 0.8, "largest_clamped_film_e31f_C_per_m2": 0.26, "largest_harvesting_figure_GPa": 0.43, "e_C_per_m2": {"e11": 0.03, "e14": -0.08, "e15": 0.06, "e22": -0.18, "e31": -0.02, "e33": 0.04}, "d_pC_per_N": {"d11": 0.1, "d14": -10.3, "d15": 9.8, "d22": -2.8, "d31": -0.2, "d33": 1.4}, "elastic_constants_GPa": {"C11": 78.5, "C12": 20.2, "C13": 2.0, "C33": 32.7, "C44": 6.7, "C14": -0.7, "C15": 2.1}}, "ground_state": {"method": "r²SCAN+rVV10", "program": "dft", "energy_above_hull_meV_per_atom": 5, "magnetic_order": "none"}, "notes_on_the_results": {"notes": ["The longitudinal e is largest in size along (x, y, z) = (0.88, 0.44, 0.19), at +0.19 C/m². Of that, −0.01 comes from the electrons with the atoms held, and +0.20 from the atoms' shifts, which follow the vibration at 174 cm⁻¹ (65% Se and 32% Ge, by kinetic energy).", "A plate's most nearly longitudinal thickness vibration has a coupling k² of up to 0.3%, with the plate's normal along (x, y, z) = (0.71, 0.38, 0.60). Along it, the static permittivity with the cell held is 14.3, and the stiffness against stretching is 43 GPa. A shear thickness vibration's k² is up to 0.8%, with the normal along (x, y, z) = (0.36, 0.59, 0.72). Its motion is along (x, y, z) = (0.77, −0.52, 0.37), with an e of 0.14 C/m² in size and a stiffness at zero field of 19.4 GPa. The static permittivity along that normal is 12.6.", "In a film that its substrate holds in the plane, the transverse coefficient e₃₁,f, which is the charge on its faces for a stretch in the plane, is up to 0.26 C/m² in size, with the film's normal along (x, y, z) = (0.88, 0.46, 0.16). With that normal, e₃₁,f is −0.26 C/m² for a stretch along (x, y, z) = (−0.48, 0.81, 0.32), against −0.01 for one across that. Of the −0.26, −0.10 comes from the electrons with the atoms held, and −0.16 from the atoms' shifts, to which the vibration at 174 cm⁻¹ (65% Se and 32% Ge, by kinetic energy) gives −0.19. The harvesting figure e₃₁,f²/ε is up to 0.43 GPa, with the normal along (x, y, z) = (0.86, 0.43, 0.29), where the film's relative permittivity is 17.1.", "In size, the largest longitudinal d is 5.6 pC/N, along (x, y, z) = (0.00, −0.87, 0.49). The largest voltage coefficient g of a plate with electrodes on its faces, which is d over the free crystal's permittivity, both along its normal, is 42.6 mV m/N, along (x, y, z) = (0.00, −0.75, 0.66). The largest shear coefficient of any cut is 11.7 pC/N in size, with the field along (x, y, z) = (0.44, 0.88, 0.17), and the shear in a plane that contains the field. The hydrostatic coefficient, which is the polarisation that an equal pressure on all sides gives, is 0.9 pC/N in size. For a field along the polar axis, in whichever sense gives the larger result, the least of the three principal strain coefficients is −0.2 pC/N. That is no further from zero than its error of 0.8 pC/N, so its sign isn't settled.", "The remaining notes are on the crystal's structure and ground state.", "At its size, the gap in r²SCAN+rVV10 is typically 20 to 40% too narrow, by our tests, and can be under half the real one."]}, "run_times": {"this_property": ["r²SCAN+rVV10 finite-difference Γ-point phonons with their ground state (9 atoms, 196 k-points): 1.7 min on 16 vCPUs (AMD EPYC).", "r²SCAN DFPT permittivity and Born charges with their ground state (9 atoms, 196 k-points, further k-points of its own for the field's response): 92 s on 16 vCPUs (AMD EPYC).", "r²SCAN+rVV10 single point with Berry-phase polarisation, 5 runs (9 atoms, 8×8×8 k-mesh): 27 to 57 s each on 16 vCPUs, summing to 3.4 min.", "Together these used 1.8 vCPU-hours."]}}